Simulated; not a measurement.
{"formula": "BiOCl", "space_group": "P4/nmm", "property": "the electronic and static permittivities, Born charges and optical vibrations at Γ", "method": {"name": "the dielectric response, starting from the crystal as relaxed in revPBE+D3", "program": "our DFT code", "run_in": "revPBE+D3", "as_run": ["Our DFT code calculated the response to a field and the vibrations at Γ by perturbation theory in revPBE+D3, for the relaxed crystal."], "by_quantity": ["birefringence: revPBE+D3, of the electrons alone, at long wavelengths; in size", "refractive index: revPBE+D3, of the electrons alone, at long wavelengths"], "in_general": "Perturbation theory gives the electronic permittivity and, except in most magnets, the Born charges. Where it can't take the ground state's functional, another stands in. Harmonic vibrations give the ions' part. Against measurements, r²SCAN's electronic permittivity was typically 5% off (HSE06's 2%), at worst 31% high or 66% low, and the top frequency 3%. Across 120 crystals, r²SCAN's static permittivity was typically 4% off below 20, and 21% above. Our DFT code gives the electrons' response and force constants. A repeat uses VASP. Our own scripts take slopes where runs give only forces or Berry phases, impose symmetry and sum rules, find the modes, and apply Gonze and Lee's formulas."}, "notes": ["Our DFT code calculated the response to a field and the vibrations at Γ by perturbation theory in revPBE+D3, for the relaxed crystal."], "structure": {"origin_choice": 2, "cell": {"a": 3.908, "c": 7.263}, "sites": [["Bi", "2c", 0.25, 0.25, 0.1751], ["O", "2a", 0.75, 0.25, 0], ["Cl", "2c", 0.25, 0.25, 0.6434]], "relaxed_in": "revPBE+D3", "starting_structure": "a measured one from the Crystallography Open Database"}, "values": {"electronic_permittivity": 6.14, "static_permittivity": 39.6, "refractive_index": 2.479, "birefringence": 0.258, "lowest_optical_vibration_at_Γ_in_cm⁻¹": 68, "highest_vibration_at_Γ_without_the_longitudinal_shift_in_cm⁻¹": 466, "highest_vibration_at_Γ_with_the_longitudinal_shift_in_cm⁻¹": 518}, "notes_on_the_results": {"notes": ["Electronic permittivity ε∞, with the ions held: 6.56 in the plane of a and b and 5.31 along c, with a mean of 6.14. Well below the gap and above the vibrations, the mean gives a refractive index of 2.479, and the birefringence is 0.258, with the lower index for a field along c.", "Born charges in e, as means over directions: Bi +4.81 (principal values +3.72, +5.36 and +5.36), O −2.90 (principal values −3.27, −3.27 and −2.16), Cl −1.91 (principal values −2.09, −2.09 and −1.55).", "Static permittivity, with the ions free and the cell held: 52.4 in the plane of a and b and 14.0 along c, with a mean of 39.6. Of the 33.5 that the ions add to the mean, 26.5 comes from the vibration at 90 cm⁻¹ (kinetic energy 80% Cl and 17% Bi) and 4.13 from that at 284 cm⁻¹ (91% O). The polar vibrations' mean frequency, weighted by what each adds and taken over inverse squares, is 99 cm⁻¹.", "Optical vibrations at Γ, without the longitudinal shift, in cm⁻¹: 68 (×2), 90* (×2), 132*, 148, 157 (×2), 202, 284* (×2), 387, 441 (×2), 466*. Those marked * are infrared-active. The lowest one's kinetic energy is 100% Bi, and the highest one's 93% O. With the field that a long polar wave brings, the highest frequency in any direction is 518 cm⁻¹."]}, "run_times": {"this_calculation": ["Our DFT code, revPBE+D3 DFPT Γ-point phonons, permittivity and Born charges with their ground state (6 atoms, 128 k-points, 128-point k-mesh for the field's response in a reduced basis): 1.8 min on 4 vCPUs (Intel Xeon)."]}}